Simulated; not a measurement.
{"formula": "Sc2(SeO3)3", "space_group": "P6_3/m", "property": "large polarons", "method": {"name": "r²SCAN, by Fröhlich's model and Feynman's solution of it, from the band masses, the Born charges and the vibrations at Γ", "program": "dft", "known_error": "In our tests on six simple semiconductors and halides, the electrons' coupling lay within 20% of the value that follows from measurements in five (listed by Devreese, arXiv:cond-mat/0004497) and was half of it in CuCl (whose measured phonon we took from memory), and holes, edges of d or f bands and compounds of Pb, Bi or Po weren't tested."}, "notes": ["Spin–orbit coupling is left out. Where an edge is made of the levels of Se, other than s levels, it can change that carrier's mass severalfold, and the other values change with the mass.", "Masses are in electron masses, at the polar phonons' energy from each band edge, and α is the Fröhlich coupling. The model leaves out short-range forces, which can trap a carrier whatever its α.", "The remaining notes are on the crystal's structure and ground state.", "The gap in r²SCAN is typically 20 to 30% too narrow, by our tests."], "values": {"electron_frohlich_coupling": 3.04, "electron_polaron_binding_meV": 225, "electron_polaron_mass_m_e": 2.7, "hole_frohlich_coupling": 6.68, "hole_polaron_binding_meV": null, "hole_polaron_mass_m_e": null, "mean_longitudinal_polar_phonon_meV": 71}, "structure": {"cell": {"a": 8.187, "c": 7.671}, "sites": [["Sc", "4f", "1/3", "2/3", 0.0449], ["Se", "6h", 0.3018, 0.0319, 0.25], ["O", "6h", 0.1275, 0.509, 0.25], ["O", "12i", 0.1678, 0.7489, 0.5783]], "relaxed_in": "r²SCAN", "starting_structure": "a measured one from the Crystallography Open Database"}, "ground_state": {"method": "r²SCAN", "program": "dft", "energy_above_hull_meV_per_atom": 0, "magnetic_order": "none"}, "notes_on_the_results": {"notes": ["ε∞ is 3.23 and ε₀ is 8.00, and 1/ε∞ − 1/ε₀, as a mean over directions, is 0.184. The longitudinal polar modes that screen most lie between 31 and 116 meV. One mean stands for them only roughly.", "Electrons, at Γ: the conductivity mass is 1.3, and α uses ⟨√m⟩² = 1.3. Summed over the polar modes, α is 3.04, and with a mean phonon of 71 meV the length √(ħ/2mω) is 6.3 Å. The polaron is bound by 225 meV, and its mass is 2.7. With the band's anisotropy, the coupling adds to the polaron's mass, to first order, as α = 3.38 would in a round band.", "Holes, at H: the conductivity mass is 7.5, and α uses ⟨√m⟩² = 6.5, over 2 bands. Summed over the polar modes, α is 6.68, and with a mean phonon of 71 meV the length √(ħ/2mω) is 2.9 Å. The polaron is bound by 546 meV, and its mass is 92. The bands' mixing, which is left out, would make the polaron heavier. By direction and band, the masses run from about 3.8 to 20 or more, so one mass stands for them only roughly. The polaron's binding and mass count as no value, since so strongly coupled a carrier may well trap itself and hop, which a large polaron's model doesn't describe. Many carriers would lie further from the edge than the band was followed, so the conductivity mass and the polaron's mass are rough.", "Each band within 0.12 eV of an edge is calculated out to 0.4 Å⁻¹ from it, and interpolated smoothly between the calculated directions. The conductivity mass is from the carriers' mean squared speed in those bands, by Boltzmann's weights. Their kT is set to two fifths of the phonons' energy, so that a parabolic band's current would be carried at that energy.", "For the coupling and the range of masses, a band is taken as a parabola in each direction, which understates α and the polaron's mass where it flattens further out. Where it doesn't reach the phonons' energy, the parabola is fitted where it comes nearest to that, and is rough. In the coupling, a split-off band counts by its Boltzmann factor at 300 K, or is left out if it's over 0.04 eV away and flat in some direction. A polaron's mass is the conductivity mass times the factor that Feynman's whole solution gives for the ellipsoid that best fits its band."]}, "run_times": {"this_property": ["r²SCAN DFPT Γ-point phonons, permittivity and Born charges with their ground state (28 atoms, 3×3×3 k-mesh, further k-points of its own for the field's response): 78 s on 16 vCPUs (AMD EPYC).", "r²SCAN single point with band energies, 2 runs (28 atoms, 3×3×3 k-mesh): 15 s (bands at 49 k-points) and 16 s (bands at 71 k-points) on 16 vCPUs (AMD EPYC).", "r²SCAN single point with band energies (28 atoms, 3×3×3 k-mesh, bands at 1 k-point): 8 s on 4 vCPUs (AMD EPYC).", "Together these used 30 vCPU-minutes."]}}